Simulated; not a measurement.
{"formula": "CaWO4", "space_group": "I4_1/a", "property": "the electronic and static permittivities, Born charges and optical vibrations at Γ", "method": {"name": "the dielectric response, starting from the crystal as relaxed in revPBE+D3", "program": "our DFT code", "run_in": "revPBE+D3", "as_run": ["Our DFT code calculated the response to a field and the vibrations at Γ by perturbation theory in revPBE+D3, for the relaxed crystal."], "by_quantity": ["birefringence: revPBE+D3, of the electrons alone, at long wavelengths; in size", "refractive index: revPBE+D3, of the electrons alone, at long wavelengths"], "in_general": "Perturbation theory gives the electronic permittivity and, except in most magnets, the Born charges. Where it can't take the ground state's functional, another stands in. Harmonic vibrations give the ions' part. Against measurements, r²SCAN's electronic permittivity was typically 5% off (HSE06's 2%), at worst 31% high or 66% low, and the top frequency 3%. Across 120 crystals, r²SCAN's static permittivity was typically 4% off below 20, and 21% above. Our DFT code gives the electrons' response and force constants. A repeat uses VASP. Our own scripts take slopes where runs give only forces or Berry phases, impose symmetry and sum rules, find the modes, and apply Gonze and Lee's formulas."}, "notes": ["Our DFT code calculated the response to a field and the vibrations at Γ by perturbation theory in revPBE+D3, for the relaxed crystal."], "values": {"electronic_permittivity": 3.76, "static_permittivity": 11.1, "refractive_index": 1.94, "birefringence": 0.015, "lowest_optical_vibration_at_Γ_in_cm⁻¹": 83, "highest_vibration_at_Γ_without_the_longitudinal_shift_in_cm⁻¹": 899, "highest_vibration_at_Γ_with_the_longitudinal_shift_in_cm⁻¹": 899}, "structure": {"origin_choice": 2, "cell": {"a": 5.264, "c": 11.445}, "sites": [["Ca", "4a", 0, 0.25, 0.125], ["W", "4b", 0, 0.25, 0.625], ["O", "16f", 0.1519, 0.0067, 0.7106]], "relaxed_in": "revPBE+D3", "starting_structure": "a measured one from the Crystallography Open Database"}, "notes_on_the_results": {"notes": ["Electronic permittivity ε∞, with the ions held: 3.74 in the plane of a and b and 3.80 along c, with a mean of 3.76. Well below the gap and above the vibrations, the mean gives a refractive index of 1.940, and the birefringence is 0.015, with the higher index for a field along c.", "Born charges in e, as means over directions: Ca +2.88, W +4.45, O −1.83 (principal values −3.19, −1.22 and −1.08).", "Static permittivity, with the ions free and the cell held: 11.7 in the plane of a and b and 9.92 along c, with a mean of 11.1. Of the 7.37 that the ions add to the mean, 3.12 comes from the vibration at 189 cm⁻¹ (kinetic energy 83% Ca and 12% W), 1.42 from that at 231 cm⁻¹ (78% O and 20% Ca) and 0.80 from that at 139 cm⁻¹ (96% O). The polar vibrations' mean frequency, weighted by what each adds and taken over inverse squares, is 206 cm⁻¹.", "Optical vibrations at Γ, without the longitudinal shift, run from 83 to 899 cm⁻¹, and number 33. The lowest one's kinetic energy is 84% W and 14% O, and the highest one's 100% O. With the field that a long polar wave brings, the polar vibrations reach 878 cm⁻¹ at most, so the highest frequency is still the 899 of one that isn't polar."]}, "run_times": {"this_calculation": ["Our DFT code, revPBE+D3 DFPT Γ-point phonons, permittivity and Born charges with their ground state (12 atoms, 75 k-points): 81 s on 16 vCPUs (Intel Xeon)."]}}